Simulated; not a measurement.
{"formula": "RbNa3Ag2Sb2", "space_group": "Pm", "property": "relaxed structure and formation energy", "method": {"name": "r²SCAN+rVV10", "program": "dft"}, "notes": ["The values with spin–orbit coupling rest on a further run, with no atom moved. All the others leave it out.", "The hull is built from a list of measured and predicted phases of these elements, in the same method. Most of those were relaxed by a learned potential and then loosely by DFT, which in a few left the potential's cell as it was.", "In our tests the cohesive energies of 22 transition metals missed by 0.4 eV per atom on average, and a compound carries its elements' errors in proportion.", "A label such as Na1 counts that element's sites, in the structure's order.", "The formation energy is relative to bcc Rb, bcc Na, fcc Ag and rhombohedral Sb.", "Our list of phases has no other structure of this formula, so none was compared.", "Without spin–orbit coupling, a narrow gap in r²SCAN+rVV10 of a compound of Sb, Te, Hg or Tl can be too wide as well as too narrow."], "values": {"formation_energy_eV_per_atom": -0.394, "energy_above_hull_meV_per_atom": 40, "cohesive_energy_eV_per_atom": 2.41, "band_gap_eV": 0.8, "gap_is_direct": false, "least_direct_gap_eV": 1.16, "density_g_per_cm3": 4.42, "volume_Å3_per_atom": 28.84, "magnetic_order": "none", "formation_energy_with_spin_orbit_eV_per_atom": -0.393, "band_gap_with_spin_orbit_eV": 0.75, "least_direct_gap_with_spin_orbit_eV": 1.03, "dimensions_of_bonding": 3, "is_polar": true, "nearest_neighbours_Å": {"Ag–Sb": 2.7, "Na–Sb": 3.19, "Na–Na": 3.32, "Rb–Ag": 3.44}, "neighbours": {"Rb": "4 Ag (2 at 3.44 and 2 at 3.63 Å), 6 Na at 3.54 to 3.92 Å and 4 Sb (1 at 3.55, 1 at 3.61 and 2 at 3.62 Å)", "Na1": "4 Sb (1 at 3.19, 1 at 3.25 and 2 at 3.32 Å), 2 Rb at 3.54 and 3.92 Å, 4 Na (2 at 3.62 and 2 at 3.74 Å) and 4 Ag (2 at 3.86 and 2 at 3.93 Å)", "Na2": "4 Na (1 at 3.32, 2 at 3.74 and 1 at 3.99 Å), 4 Ag (2 at 3.44 and 2 at 3.51 Å), 4 Sb (2 at 3.49, 1 at 3.60 and 1 at 3.71 Å) and 2 Rb at 3.78 Å", "Na3": "4 Sb (1 at 3.19, 2 at 3.27 and 1 at 3.37 Å), 4 Na (1 at 3.32, 2 at 3.62 and 1 at 3.99 Å), 2 Ag at 3.61 Å and 2 Rb at 3.76 Å", "Ag": "2 Sb at 2.70 Å, 2 Ag at 2.85 and 2.92 Å, 2 Rb at 3.44 and 3.63 Å and 5 Na at 3.44 to 3.93 Å", "Sb1 and Sb2": "2 Ag at 2.70 Å (64 to 66° apart), 6 Na at 3.19 to 3.71 Å and 2 Rb at 3.55 to 3.62 Å"}, "lowest_mixture_of_other_formulas": [{"formula": "Na2AgSb", "space_group": "Cmcm", "share_of_atoms": 0.5, "formation_energy_eV_per_atom": -0.419, "structure_is_from": "the Materials Project"}, {"formula": "Rb3Ag3Sb2", "space_group": "R-3m", "share_of_atoms": 0.333, "formation_energy_eV_per_atom": -0.391, "structure_is_by_analogy": true}, {"formula": "Na3Sb", "space_group": "P6_3/mmc", "share_of_atoms": 0.167, "formation_energy_eV_per_atom": -0.56, "structure_is_from": "the Materials Project"}], "energy_above_that_mixture_meV_per_atom": 40}, "structure": {"cell": {"a": 5.911, "b": 5.776, "c": 6.896, "beta": 101.52}, "sites": [["Rb", "1a", 0, 0, 0], ["Na", "1a", 0.3812, 0, 0.6644], ["Na", "1b", 0.1094, 0.5, 0.3595], ["Na", "1b", 0.7534, 0.5, 0.676], ["Ag", "2c", 0.5636, 0.2531, 0.19], ["Sb", "1a", 0.8316, 0, 0.4757], ["Sb", "1b", 0.3186, 0.5, 0.8865]], "relaxed_in": "r²SCAN+rVV10", "before_relaxation": {"source": "a calculated one from the Open Quantum Materials Database", "space_group": "Pm", "cell": {"a": 6.061, "b": 5.891, "c": 6.769, "beta": 102.15}, "sites": [["Rb", "1a", 0, 0, 0], ["Na", "1a", 0.3677, 0, 0.6556], ["Na", "1b", 0.0764, 0.5, 0.3613], ["Na", "1b", 0.7195, 0.5, 0.6727], ["Ag", "2c", 0.5508, 0.2536, 0.1763], ["Sb", "1a", 0.8138, 0, 0.4706], ["Sb", "1b", 0.2889, 0.5, 0.8744]]}}, "notes_on_the_results": {"notes": ["DFT reaches this structure both by itself and after a learned potential has taken the relaxation's first steps. No distortion of lower symmetry was looked for, except any that an order of spins or orbitals brings, so the crystal may be unstable against one.", "No moments survive from a start with parallel spins.", "The band gap is indirect, from the zone-boundary point k = (0, 0, 0.5) to Γ. The least direct gap lies at Γ. Here k is in the reciprocal axes of the conventional cell."], "on_the_method": {"known_error": "On compounds with a large volume per atom in our tests, it missed measured formation enthalpies by 0.06 eV per atom and volumes by 1.7% on average. Its competing phases and elements may have used any of our builds. Put on one zero, their energies agreed within 0.13 meV per atom in nine of ten, but about one magnetic run in fifty ended in another state."}}, "run_times": {"relaxation_and_ground_state": ["The learned potential PET-MAD, first guess at the structure, which DFT may not use (8 atoms): 13 s on 4 vCPUs (Intel Xeon).", "r²SCAN+rVV10 single point, 6 runs (8 atoms): from 17 s (54 k-points) to 55 s (192 k-points) on 4 vCPUs (Intel Xeon), summing to 3.8 min.", "r²SCAN+rVV10 relaxation (8 atoms, 80 k-points, 6 steps): 6 s on 16 vCPUs (AMD EPYC).", "r²SCAN+rVV10 relaxation (8 atoms, 40 k-points, 4 steps): 29 s on 4 vCPUs (Intel Xeon).", "r²SCAN+rVV10 single point with band energies (8 atoms, 120 k-points, bands at 172 k-points): 16 s on 16 vCPUs (Intel Xeon).", "r²SCAN+rVV10 single point with band energies (8 atoms, 120 k-points, bands at 20 k-points): 46 s on 4 vCPUs (Intel Xeon).", "r²SCAN+rVV10+SOC single point with band energies (8 atoms, 54 k-points, bands at 12 k-points): 13 s on 16 vCPUs (Intel Xeon).", "Together these used 30 vCPU-minutes."]}}